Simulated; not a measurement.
{"formula": "NiCo5S8", "space_group": "F-43m", "property": "lattice thermal conductivity", "of": {"temperature_K": 300}, "method": {"name": "the phonons' Boltzmann equation with three-phonon, four-phonon and isotope scattering but none by electrons or spins, and wave-like tunnelling between branches, on forces from r²SCAN", "program": "The DFT code, phono3py 4.13 and FourPhonon 1.3, with our own scripts for the force constants", "known_error": "In our test on six metals, against the lattice's part in published calculations that have the electrons' scattering, three came within 15% and three were about 2 to 4 times too high, and four carbides and nitrides that we checked for their high values were 4 to 9 times too high."}, "notes": ["The crystal is taken as perfectly ordered, and any mixing of its elements on one kind of site, as in a solid solution, would usually lower the conductivity, and greatly if their masses differ widely.", "The conductivity is a mean over directions, for the perfect lattice as it is at 0 K, whether or not that survives to this temperature.", "The force constants were fitted to the forces in 56 randomly displaced supercells, without the long-range forces of Born charges, which need a gap.", "In r²SCAN the crystal has no gap, or one of under 0.1 eV. Heat that electrons carry, which is most of a good metal's, is left out, and so is their scattering of phonons. In our test, InAs, InSb and black phosphorus, whose calculated gaps are under 0.1 eV, came within 13% of their measured conductivities. Cu, TiC and θ-TaN came within 15% of the lattice's part in published calculations that have that scattering, but W was 4 times as high. Al was about 2 to 3.5 times as high as published even without it.", "The strongest bonds set the cubic forces' share, which says little of a loosely held atom.", "The carriers' medians are weighted by the heat that each mode carries, and that of the free path needn't be the product of the other two. These medians follow whichever modes still carry the heat, so more scattering can raise them.", "Branches are counted from the lowest at each wavevector.", "The phonons' mesh has 729 wavevectors, and a listed mode's share of the heat is that of all its equivalent wavevectors together. The modes nearest Γ also stand for the longer waves that the mesh misses, so their shares, and those of the lowest frequencies, depend on the mesh.", "Tunnelling between branches is in the conductivity, and is left out of the shares of the heat and of the medians. Tunnelling isn't calculated again for any figure in grains, with one isotope or without four-phonon scattering.", "The grains' walls are taken to scatter every phonon.", "The heat capacity and the diffusivity too are the vibrations' alone.", "The supercells' electrons are smeared by 0.2 eV, which weakens any anomaly that comes from the Fermi surface.", "Wavevectors q are in the reciprocal axes of the conventional cell.", "The remaining notes are on the crystal's structure and ground state.", "Without a U, r²SCAN can turn an insulating sulfide or selenide with moments into a metal, as r²SCAN did GaV₄S₈ in our tests, though most such metals had no gap in HSE06 either.", "r²SCAN can give a metal moments that are too large, or that the real one lacks, and can choose the wrong order."], "caution": "Some of these results are doubtful; see the notes after them.", "values": {"conductivity_W_per_m_K": 19, "isotopically_pure_conductivity_W_per_m_K": 19, "conductivity_in_100_nm_grains_W_per_m_K": 9.8, "lattice_thermal_diffusivity_mm2_per_s": 7.9, "isochoric_heat_capacity_MJ_per_m3_K": 2.44, "heat_carriers": {"median_free_path_nm": 85, "median_speed_km_per_s": 3.2, "median_lifetime_ps": 23, "percent_of_heat_capacity_that_carries_half_the_heat": 1.4}, "frequency_below_which_heat_is_carried_cm-1": {"50%": 76, "90%": 176}, "percent_of_heat_by_frequency_cm-1": {"0 to 25": 8, "25 to 50": 26, "50 to 75": 15, "75 to 100": 23, "100 to 125": 11, "125 to 150": 5, "150 to 175": 2, "175 to 200": 3, "200 to 225": 2, "225 to 250": 2, "over 250": 3}, "percent_of_heat_by_branch": {"1": 27, "2": 33, "3": 23, "4": 2, "5": 2, "6": 1, "7 to 42": 12}, "modes_that_carry_the_most_heat": [{"branch": 3, "at": "q = (1/9, 1/9, 1/9)", "equivalent_wavevectors": 8, "frequency_cm-1": 41, "speed_km_per_s": 6.0, "lifetime_ps": 76, "percent_of_heat": 5.7}, {"branch": 2, "at": "q = (1/9, 1/9, 1/9)", "equivalent_wavevectors": 8, "frequency_cm-1": 22, "speed_km_per_s": 3.2, "lifetime_ps": 170, "percent_of_heat": 3.8}, {"branch": 1, "at": "q = (1/9, 1/9, 1/9)", "equivalent_wavevectors": 8, "frequency_cm-1": 22, "speed_km_per_s": 3.2, "lifetime_ps": 170, "percent_of_heat": 3.8}, {"branch": 1, "at": "q = (1/3, 1/9, 1/9)", "equivalent_wavevectors": 24, "frequency_cm-1": 44, "speed_km_per_s": 3.2, "lifetime_ps": 74, "percent_of_heat": 3.5}, {"branch": 2, "at": "q = (2/9, 2/9, 0)", "equivalent_wavevectors": 12, "frequency_cm-1": 39, "speed_km_per_s": 3.5, "lifetime_ps": 110, "percent_of_heat": 3.2}, {"branch": 1, "at": "q = (2/9, 0, 0)", "equivalent_wavevectors": 6, "frequency_cm-1": 27, "speed_km_per_s": 3.4, "lifetime_ps": 160, "percent_of_heat": 2.8}, {"branch": 2, "at": "q = (2/9, 0, 0)", "equivalent_wavevectors": 6, "frequency_cm-1": 27, "speed_km_per_s": 3.4, "lifetime_ps": 160, "percent_of_heat": 2.8}, {"branch": 2, "at": "q = (1/3, 1/9, 1/9)", "equivalent_wavevectors": 24, "frequency_cm-1": 44, "speed_km_per_s": 3.5, "lifetime_ps": 49, "percent_of_heat": 2.7}], "heat_capacity_weighted_anharmonic_linewidth_percent_of_frequency": 0.54, "cubic_forces_at_classical_thermal_displacements_percent_of_harmonic": 17, "four_phonon_percent_of_heat_carrying_phonons_scattering": 3, "tunnelling_percent_of_conductivity": 1}, "structure": {"cell": {"a": 9.374}, "sites": [["Ni", "4a", 0, 0, 0], ["Co", "4c", 0.25, 0.25, 0.25], ["Co", "16e", 0.6256, 0.6256, 0.6256], ["S", "16e", 0.3858, 0.3858, 0.3858], ["S", "16e", 0.865, 0.865, 0.865]], "relaxed_in": "r²SCAN", "starting_structure": "a calculated one from the Materials Project"}, "ground_state": {"method": "r²SCAN", "program": "dft", "energy_above_hull_meV_per_atom": 7, "magnetic_order": "ferrimagnetic"}, "notes_on_the_results": {"notes": ["Its phonons live so long that scattering by electrons, which is left out, may well dominate. So the conductivity may be several times too high, and fall too fast with temperature.", "The forces are those of its ferrimagnetic order at 0 K. Heat that the spins carry is left out, and so is their scattering of phonons.", "The conductivity would be 3% higher without four-phonon scattering, and 1% lower in the relaxation-time approximation.", "Our own correction for the longest sound waves, which phono3py's mesh samples poorly, gives 11% of the conductivity.", "A separate calculation of its harmonic spectrum, by frozen waves, found no imaginary mode at its own wavevectors."]}, "run_times": {"this_property": ["Drawing of randomly displaced supercells: 1 s on 4 vCPUs (AMD EPYC).", "r²SCAN single point, 60 runs (spin-polarised): from 2.4 min (42 atoms, 36 k-points) to 53 min (70 atoms, 72 k-points) on 16 vCPUs, summing to 9.0 h.", "phono3py and FourPhonon, phonon Boltzmann transport with three-phonon scattering and randomly sampled four-phonon processes, after a fit of force constants to given forces (14 atoms, 729 three-phonon q-points): 89 s on 16 vCPUs (AMD EPYC).", "Together these used 145 vCPU-hours."]}}